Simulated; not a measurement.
{"series": "The residual resistivity of Pd2Al3 (D513) as it loses its order", "what_changes": "the long-range chemical order, and lastly the lattice", "about": "These values are gathered from the members' own records, and the series may have further members that aren't given here. A pair of members is compared in the methods that have both. The methods disagree on it if two put it in opposite orders, each by more than any stated margin, and it's otherwise too close to tell if one is within that margin. Signs are counted likewise. A percentage is null where the mean size is within the margin. Agreement between methods doesn't show that they're right.", "quantities": [{"quantity": "the residual resistivity, in µΩ·cm", "methods_and_checks": ["The Kubo–Greenwood formula on plane-wave DFT in VASP, with our own extrapolation from an added scattering rate η to none, in three random supercells of about 200 sites, with their atoms at rest after relaxations by a learned potential and then PBEsol. The cells' scatter leaves a value unsure by several per cent or more, in all the methods alike, so close members' order is unsure. We didn't calculate whether a crystal would hold so much disorder. We compared about 680 of our results with about 3 defects for each 100 sites, in PBEsol, with the dilute limit by another method and program, which they needn't match exactly. In hosts with ample carriers, about 530 defects with no spin gave a median of 0.99 times that limit, with four fifths between 0.78 and 1.22 times, and all between 0.3 and 2.5. Another 70 weak scatterers, whose limit is under 5 µΩ·cm, gave 0.8 to 2.3 times, and 34 that were run with spin 0.2 to 1.9. In semimetals and other hosts with few carriers, 46 gave 0.1 to 3.3 times. That leaves out the cases that we call unresolved and ten whose guests lay in another place, and no larger amount was compared. The functionals share these errors, so their spread is no bound on them. This method narrowly passed its lab check on crystals. r²SCAN (or PBEsol, for three with moments) was off by a factor of 1.32 on average, where our limit for passing is 1.35, against the measured residual resistivities of 21 crystals with 2 to 26% of vacancies or solutes. It gave 0.6 to 1.3 times the measured value, but 3.5 times for one nitride whose perfect crystal is unstable. It put in the right order all ten pairs that differ only in amount, and whose measured values differ by over 20%. None had interstitials or exchanged atoms, and none was of NiAl, TiN, Ru, Mo, Rh or Ir."], "members": [{"member": "an order of 0.75", "r²SCAN": 67.9, "PBEsol": 63.6, "LDA": 63.8}, {"member": "an order of 0.00", "note": "In the relaxation up to 68% of a cell's atoms on sites moved by over 0.6 Å, so the lattice has partly rebuilt itself, and the name says only how it began. A cell changed its shape by 6%, which a film's surroundings might not allow. A relaxation stopped early, with forces of up to 0.27 eV/Å and pressures of up to 0.3 GPa.", "r²SCAN": 118.0, "PBEsol": 113.0, "LDA": 113.0}], "agreement": {"margin": 2.0, "all methods": {"on_each_member's_sign": {"agree": 2, "disagree": 0}, "on_each_pair's_order": {"agree": 1, "disagree": 0}}, "PBEsol against r²SCAN": {"on_each_member's_sign": {"agree": 2, "disagree": 0}, "on_each_pair's_order": {"agree": 1, "disagree": 0}, "mean_difference": -4.65, "mean_absolute_difference_as_percent_of_the_mean_size": 5.0, "mean_absolute_difference_in_changes_between_members_as_percent_of_their_mean_size": 1.4}, "LDA against r²SCAN": {"on_each_member's_sign": {"agree": 2, "disagree": 0}, "on_each_pair's_order": {"agree": 1, "disagree": 0}, "mean_difference": -4.55, "mean_absolute_difference_as_percent_of_the_mean_size": 4.9, "mean_absolute_difference_in_changes_between_members_as_percent_of_their_mean_size": 1.8}}}]}